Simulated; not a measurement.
{"formula": "K3PmBi2Se6", "space_group": "C2/m", "property": "relaxed structure and formation energy", "method": {"name": "r²SCAN+rVV10", "program": "Our DFT code, and our DFT code for spin–orbit coupling"}, "notes": ["A learned potential took the relaxation's first steps, and DFT finished it. No distortion of lower symmetry was looked for, except any that an order of spins or orbitals brings, so the crystal may be unstable against one.", "The values with spin–orbit coupling rest on a further run, with no atom moved. All the others leave it out. In our tests on four compounds of Pb, formation energies lay 0.12 eV per atom below measured enthalpies on average without the coupling, and 0.03 below with it.", "The hull is built from a list of measured and predicted phases of these elements, in the same method. Most of those were relaxed by a learned potential and then loosely by DFT, which in a few left the potential's cell as it was.", "The density takes Pm's mass number as 145.", "A label such as K1 counts that element's sites, in the structure's order.", "The formation energy is relative to bcc K, double hcp Pm, rhombohedral Bi and trigonal Se.", "Our list of phases has no other structure of this formula, so none was compared.", "Pm is calculated as trivalent, with its 4f electrons held in the core, so their moment and levels are left out. Its PAW file is pslibrary's, regenerated with an added f projector that was set by agreement with VASP.", "Promethium has no stable isotope, so this crystal is radioactive.", "Without spin–orbit coupling, the gap in r²SCAN+rVV10 of a compound of Pb, Bi or Po can be far wider than the real one, as it is in PbTe and Bi₂Te₃.", "With spin–orbit coupling a gap in r²SCAN+rVV10 is usually too narrow, so it needn't be nearer the real one than the gap without."], "structure": {"cell": {"a": 7.401, "b": 12.82, "c": 7.979, "beta": 108}, "sites": [["K", "2a", 0, 0, 0], ["K", "4g", 0, 0.332, 0], ["Pm", "2d", 0, 0.5, 0.5], ["Bi", "4h", 0, 0.1666, 0.5], ["Se", "4i", 0.2385, 0, 0.7149], ["Se", "8j", 0.2379, 0.3334, 0.7144]], "relaxed_in": "r²SCAN+rVV10", "before_relaxation": {"source": "a calculated one from the Alexandria database", "space_group": "C2/m", "cell": {"a": 7.49, "b": 12.973, "c": 8.115, "beta": 107.9}, "sites": [["K", "2a", 0, 0, 0], ["K", "4g", 0, 0.3313, 0], ["Pm", "2d", 0, 0.5, 0.5], ["Bi", "4h", 0, 0.1664, 0.5], ["Se", "4i", 0.2381, 0, 0.7118], ["Se", "8j", 0.2366, 0.3337, 0.711]]}}, "values": {"formation_energy_eV_per_atom": -1.3, "energy_above_hull_meV_per_atom": 0, "band_gap_eV": 2.3, "gap_is_direct": false, "least_direct_gap_eV": 2.37, "density_g_per_cm3": 5.32, "volume_Å3_per_atom": 30.0, "magnetic_order_without_4f_moments": "none", "formation_energy_with_spin_orbit_eV_per_atom": -1.247, "band_gap_with_spin_orbit_eV": 1.69, "least_direct_gap_with_spin_orbit_eV": 1.78, "dimensions_of_bonding": 3, "is_polar": false, "nearest_neighbours_Å": {"Pm–Se": 2.95, "Bi–Se": 2.96, "K–Se": 3.27}, "neighbours": {"K1": "6 Se at 3.28 Å [KSe₆ octahedron, angles 81 to 99°]", "K2": "6 Se (2 at 3.27, 2 at 3.28 and 2 at 3.29 Å) [KSe₆ octahedron, angles 81 to 99°]", "Pm": "6 Se (4 at 2.95 and 2 at 2.96 Å) [PmSe₆ octahedron]", "Bi": "6 Se at 2.96 Å [BiSe₆ octahedron]", "Se1": "1 Pm at 2.96 Å, 2 Bi at 2.96 Å and 3 K (1 at 3.28 and 2 at 3.29 Å)", "Se2": "1 Pm at 2.95 Å, 2 Bi at 2.96 Å and 3 K (1 at 3.27 and 2 at 3.28 Å)"}, "lowest_mixture_of_other_formulas": [{"formula": "KBiSe2", "space_group": "R-3m", "share_of_atoms": 0.667, "formation_energy_eV_per_atom": -0.928}, {"formula": "KPmSe2", "space_group": "R-3m", "share_of_atoms": 0.333, "formation_energy_eV_per_atom": -2.043, "structure_is_by_analogy": true}], "energy_above_that_mixture_meV_per_atom": 0}, "notes_on_the_results": {"notes": ["Through its 6 Se, Pm shares edges with 6 Bi. Through its 6 Se, Bi shares edges with 3 Pm and 3 Bi. That count leaves out K.", "Formation energies here have false steps from one lanthanide to the next. The energy above the hull mostly cancels these steps. These calculations overstate the lanthanides' contraction. In our r²SCAN tests against measured cells, insulators' volumes were typically 2% too large with Pr or Nd and 1 to 2% too small with Dy to Tm, against 0.5% too large with Y, La or Lu.", "No moments survive from a start with parallel spins.", "The band gap is indirect, from the zone-boundary point k = (0, 1, 0) to the zone-boundary point k = (0, 0, 0.5). The least direct gap lies at the zone-boundary point k = (0, 0, 0.5). Here k is in the reciprocal axes of the conventional cell.", "The earlier builds can't add it with PAW files that hold 4f electrons in the core. The two runs' gaps are 1.69 eV with the coupling and 2.30 eV without it, and the gap that is given adds that change to the ground state's own."], "on_the_method": {"known_error": "On compounds with a large volume per atom in our tests, it missed measured formation enthalpies by 0.06 eV per atom and volumes by 1.7% on average. Its competing phases and elements may have used any of our builds. Put on one zero, their energies agreed within 0.13 meV per atom in nine of ten, but about one magnetic run in fifty ended in another state."}}, "run_times": {"relaxation_and_ground_state": ["The learned potential PET-OMat, first guess at the structure, which DFT may not use (12 atoms): 10 s on 4 vCPUs (AMD EPYC).", "Our DFT code, r²SCAN+rVV10 single point (12 atoms, 3×3×3 k-mesh, spin-polarised): 30 s on 4 vCPUs (Intel Xeon).", "Our DFT code, r²SCAN+rVV10 single point (12 atoms, 108 k-points): 15 s on 16 vCPUs (Intel Xeon).", "Our DFT code, r²SCAN+rVV10 relaxation (12 atoms, 3×3×3 k-mesh, 5 steps): 10 s on 16 vCPUs (Intel Xeon).", "Our DFT code, r²SCAN+rVV10 single point with band energies, 2 runs (12 atoms, 3×3×3 k-mesh): 12 s (bands at 32 k-points) and 16 s (bands at 69 k-points) on 16 vCPUs (Intel Xeon).", "Our DFT code, r²SCAN+rVV10 single point with band energies (12 atoms, 3×3×3 k-mesh, bands at 10 k-points): 19 s on 4 vCPUs (Intel Xeon).", "Our DFT code, r²SCAN+rVV10+SOC single point with band energies (12 atoms, 3×3×3 k-mesh, bands at 10 k-points, with a search for the band edges over many further k-points): 5.9 min on 4 vCPUs (Intel Xeon).", "Together these used 42 vCPU-minutes."]}}